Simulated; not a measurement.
{"formula": "Sc4CoRh2", "space_group": "R-3m", "property": "relaxed structure and formation energy", "method": {"name": "r²SCAN", "program": "dft", "known_error": "On magnetic metals in our tests, it missed measured formation enthalpies by 0.08 eV per atom and volumes by 2% on average. Its competing phases and elements may have used any of our builds. Put on one zero, their energies agreed within 0.13 meV per atom in nine of ten, but about one magnetic run in fifty ended in another state."}, "notes": ["A learned potential took the relaxation's first steps, and DFT finished it. No distortion of lower symmetry was looked for, except any that an order of spins or orbitals brings, so the crystal may be unstable against one.", "The hull is built from a list of measured and predicted phases of these elements, in the same method. Most of those were relaxed by a learned potential and then loosely by DFT, which in a few left the potential's cell as it was.", "In our tests the cohesive energies of 22 transition metals missed by 0.4 eV per atom on average, and a compound carries its elements' errors in proportion.", "The states at the Fermi level are averaged over about 0.1 eV.", "A label such as Sc1 counts that element's sites, in the structure's order.", "The formation energy is relative to hcp Sc (ferromagnetic in r²SCAN, unlike the real metal; the moments lower that metal by about 40 meV per Sc atom), ferromagnetic fcc Co (lower in r²SCAN than its usual form) and fcc Rh.", "Our list of phases has no other structure of this formula, so none was compared.", "r²SCAN puts the magnetic metals Cr, Fe and Co too low in energy beside many of their compounds, so one that has been made can seem unstable, most of all where that element is among its competing phases. In our tests, the formation energies of CoSb, Co₂P, Zr₂Co, HfCo₂, FeGe, FeSi and Cr₃Si lay about 0.1 to 0.2 eV per atom above measured ones, but those of Pt's alloys with Cr or Fe (CrPt₃, FePt, FePt₃ and Fe₃Pt) lay about as far below.", "r²SCAN can give a metal moments that are too large, or that the real one lacks, and can choose the wrong order."], "caution": "Some of these results are doubtful; see the notes after them.", "values": {"formation_energy_eV_per_atom": -0.635, "energy_above_hull_meV_per_atom": 74, "cohesive_energy_eV_per_atom": 5.17, "band_gap_eV": 0.0, "states_at_fermi_level_per_eV_per_atom": 0.59, "unenhanced_sommerfeld_coefficient_mJ_per_K2_per_mol_of_atoms": 1.38, "density_g_per_cm3": 5.77, "volume_Å3_per_atom": 18.28, "magnetic_order": "antiferromagnetic", "kind_of_order_is_decided_in_this_method": true, "net_moment_μB_per_formula_unit": 0.0, "dimensions_of_bonding": 3, "is_polar": false, "nearest_neighbours_Å": {"Sc–Rh": 2.71, "Sc–Co": 2.74}, "neighbours": {"Sc1": "1 Co at 2.74 Å, 4 Rh (3 at 2.77 and 1 at 2.79 Å) and 6 Sc (3 at 3.16 and 3 at 3.17 Å)", "Sc2": "4 Rh (1 at 2.71 and 3 at 2.73 Å), 3 Co at 2.76 Å and 6 Sc (3 at 3.16 and 3 at 3.20 Å)", "Co": "8 Sc (2 at 2.74 and 6 at 2.76 Å) and 6 Rh at 3.15 Å", "Rh": "8 Sc at 2.71 to 2.79 Å and 3 Co at 3.15 Å"}, "lowest_mixture_of_other_formulas": [{"formula": "Sc3CoRh2", "space_group": "P4/mmm", "share_of_atoms": 0.367, "formation_energy_eV_per_atom": -0.818, "structure_is_from": "Alexandria"}, {"formula": "Sc2CoRh", "space_group": "P4/mmm", "share_of_atoms": 0.327, "formation_energy_eV_per_atom": -0.689, "structure_is_from": "Alexandria"}, {"formula": "Sc11Rh4", "space_group": "Fm-3m", "share_of_atoms": 0.306, "formation_energy_eV_per_atom": -0.601, "structure_is_by_analogy": true}], "energy_above_that_mixture_meV_per_atom": 74}, "structure": {"cell": {"a": 4.497, "c": 21.92}, "sites": [["Sc", "6c", 0, 0, 0.1252], ["Sc", "6c", 0, 0, 0.3761], ["Co", "3a", 0, 0, 0], ["Rh", "6c", 0, 0, 0.2523]], "relaxed_in": "r²SCAN", "before_relaxation": {"source": "a calculated one from the Alexandria database", "space_group": "R-3m", "cell": {"a": 4.498, "c": 22.054}, "sites": [["Sc", "6c", 0, 0, 0.1247], ["Sc", "6c", 0, 0, 0.3756], ["Co", "3a", 0, 0, 0], ["Rh", "6c", 0, 0, 0.2519]]}}, "notes_on_the_results": {"notes": ["In its magnetic order, a distortion strains the crystal by up to 0.5%, which is averaged out in the structure that is given."]}, "run_times": {"relaxation_and_ground_state": ["The learned potential PET-OMat, first guess at the structure, which DFT may not use (7 atoms): 11 s on 4 vCPUs (AMD EPYC).", "r²SCAN single point, 4 runs: from 9 s (7 atoms, 256 k-points, light settings) to 22 s (14 atoms, 128 k-points, spin-polarised, light settings) on 4 vCPUs (AMD EPYC), summing to 53 s.", "r²SCAN single point, 5 runs (spin-polarised): from 12 s (14 atoms, 128 k-points, light settings) to 47 s (14 atoms, 432 k-points) on 16 vCPUs (AMD EPYC), summing to 99 s.", "r²SCAN relaxation, 2 runs (spin-polarised, 5 steps): 15 s (7 atoms, 338 k-points) and 22 s (14 atoms, 144 k-points) on 16 vCPUs (AMD EPYC).", "r²SCAN single point with band energies (14 atoms, 432 k-points, bands at 265 k-points, spin-polarised): 62 s on 16 vCPUs (AMD EPYC).", "Together these used 57 vCPU-minutes."]}}